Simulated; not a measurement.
{"formula": "Ba6Sr2RhPd", "space_group": "Fm-3m", "property": "Bader charges", "method": {"name": "r²SCAN, with Bader's analysis of the density", "program": "our DFT code", "known_error": "In our tests on over 100 crystals, our DFT code's and VASP's mean charges of an element differed by 0.01 e in the median, and by about 0.3 e at most, in perchlorates, where our DFT code's match a calculation with all the electrons."}, "notes": ["A Bader charge is not an oxidation state: in a salt it's usually smaller, and in an alloy it also counts how the atoms share the space.", "Our own script averages the atoms' charges, and gives any maximum of the density on a bond between two like atoms of a non-metal or metalloid to those atoms.", "Electrons between the atoms, as in an electride, count as an atom's unless the density has a maximum there."], "structure": {"cell": {"a": 12.64}, "sites": [["Ba", "24e", 0.2451, 0, 0], ["Sr", "8c", 0.25, 0.25, 0.25], ["Rh", "4a", 0, 0, 0], ["Pd", "4b", 0.5, 0.5, 0.5]], "relaxed_in": "r²SCAN", "starting_structure": "a calculated one from the Alexandria database"}, "values": {"mean_charges_e": {"Ba": 0.84, "Sr": -0.76, "Rh": -1.9, "Pd": -1.61}, "mean_basin_volumes_Å3": {"Ba": 41.5, "Sr": 83.7, "Rh": 43.7, "Pd": 44.4}}, "ground_state": {"method": "r²SCAN", "program": "our DFT code", "energy_above_hull_meV_per_atom": 53, "magnetic_order": "none"}, "run_times": {"this_property": ["Our DFT code, r²SCAN single point with Bader charges (10 atoms, 6×6×6 k-mesh): 33 s on 4 vCPUs (AMD EPYC)."]}}